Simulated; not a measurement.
{"material": "amorphous In₀.₅Mg₀.₅O₀.₇₆N₀.₃₃ on GaN", "family": "amorphous insulators on GaN and silicon carbide", "design": {"channel": "GaN", "host": "Mg", "guest": "In", "share": 0.5, "nitrogen": 0.3}, "what": "one cell of amorphous In₀.₅Mg₀.₅O₀.₇₆N₀.₃₃", "formula": "In31Mg31N21O46", "method": "Quenched from the melt with the learned potential PET-MAD, which also gave the vibrations, and relaxed with its cell in r²SCAN (our DFT code). The gap with vibrations is from one snapshot, so its difference from the gap at rest is noisy. A gap is at Γ. It passes over one filled level for every 20 anions, and up to as many empty ones that are spread over fewer than ten atoms. The optical permittivity is from r²SCAN in VASP.", "check_against_measurements": {"summary": "Barriers for holes were compared with 18 photoemission values from three groups, mostly of simple oxides on GaN. A change of insulator within one group's values was 0.63 eV off, against 1.03 eV for predicting no change, but among the metal oxides alone it was hardly better than predicting no change. Barriers for electrons failed the same check (1.6 eV off, no better than no change), and oxynitrides, the interface's own dipole and the other properties are unchecked.", "properties": {"barrier for holes": {"bar": "missed, with an error in a change of 0.63 eV, where 0.5 was allowed and predicting no change gives 1.03", "least_change_taken_as_resolved": "0.65 eV"}}, "failed": {"barrier for electrons": "an error in a change of 1.63 eV, against a bar of 0.50 and 1.60 for predicting no change"}}, "known_limit": "Against 12 measured cases on GaN and SiC, ten of this method's conduction edges were within about 0.8 eV, as often high as low. MgO's was about 3 eV too low, and that of an oxide of Al and Ti 1.5 eV too high. So a change in the barrier for electrons between insulators was no better than predicting none.", "caveats": ["By our own rule, a cell is partly crystallised if its cations' strongest Bragg peak is over half a perfect crystal's. Glassy ones have 0.15 to 0.4 of it, and some lie between.", "The hybrid's gaps of these glasses can miss those of real films by about 2 eV either way. Silica's is 9.9 eV against a measured 8.9 (Afanas'ev and Stesmans, 2000), and MgO's barriers on GaN are 2.3 eV for holes and 0.1 for electrons, against a measured 1.2 and 2.8 (Supardan and colleagues, 2019)."], "quench_ps": 13.8, "partly_crystallised": false, "density_g_cm3": 4.938, "optical_permittivity_zz": 4.935, "gap_ev": {"r2scan": 1.093, "hse06": 1.835, "dielectric_dependent_pbe0": 2.187, "dielectric_dependent_pbe0_with_vibrations": 2.043}, "cations": {"In": {"anions_around": 4.516, "median_bond_angstrom": 2.152}, "Mg": {"anions_around": 4.387, "median_bond_angstrom": 2.039}}, "largest_force_left_ev_angstrom": 0.016, "structure_from_learned_potential": {"lattice_angstrom": [[12.231, 0.0, 0.0], [0.0, 12.231, 0.0], [0.0, 0.0, 12.231]], "sites_fractional": [["N", 0.7606, 0.088, 0.7918], ["In", 0.3516, 0.0259, 0.2293], ["Mg", 0.8296, 0.1498, 0.6574], ["O", 0.8966, 0.7108, 0.5737], ["O", 0.0515, 0.4232, 0.3201], ["In", 0.1321, 0.6659, 0.0169], ["In", 0.1428, 0.8237, 0.8141], ["In", 0.4191, 0.3202, 0.3818], ["N", 0.5579, 0.1759, 0.9169], ["O", 0.3726, 0.7783, 0.5015], ["Mg", 0.4073, 0.8221, 0.8447], ["In", 0.2785, 0.2015, 0.0711], ["Mg", 0.93, 0.7372, 0.3991], ["O", 0.3571, 0.577, 0.6433], ["O", 0.935, 0.9883, 0.166], ["N", 0.7522, 0.185, 0.0725], ["N", 0.9819, 0.2232, 0.2174], ["Mg", 0.2202, 0.5825, 0.7353], ["Mg", 0.3988, 0.7732, 0.0877], ["N", 0.3717, 0.362, 0.5502], ["In", 0.8935, 0.9965, 0.861], ["N", 0.1381, 0.4817, 0.6234], ["O", 0.0256, 0.7879, 0.2674], ["O", 0.2906, 0.8793, 0.7369], ["O", 0.1467, 0.711, 0.6815], ["In", 0.777, 0.022, 0.1009], ["Mg", 0.5125, 0.044, 0.5023], ["O", 0.4048, 0.4932, 0.1342], ["Mg", 0.7716, 0.6427, 0.6483], ["Mg", 0.0362, 0.0979, 0.1012], ["O", 0.8392, 0.8641, 0.4409], ["O", 0.1551, 0.5626, 0.8797], ["O", 0.2789, 0.2994, 0.2841], ["In", 0.0819, 0.3227, 0.6331], ["Mg", 0.6137, 0.9769, 0.2854], ["N", 0.8159, 0.8939, 0.9862], ["Mg", 0.5927, 0.665, 0.859], ["N", 0.9752, 0.8554, 0.7892], ["O", 0.8658, 0.4347, 0.1576], ["In", 0.2631, 0.4943, 0.5038], ["In", 0.9121, 0.0821, 0.311], ["O", 0.6139, 0.9572, 0.1194], ["Mg", 0.4231, 0.8327, 0.3578], ["In", 0.482, 0.6841, 0.5851], ["O", 0.7591, 0.7733, 0.1795], ["O", 0.599, 0.3901, 0.6595], ["N", 0.6357, 0.9495, 0.5794], ["In", 0.6852, 0.8022, 0.4836], ["In", 0.0795, 0.071, 0.5484], ["In", 0.1244, 0.8932, 0.3517], ["O", 0.7193, 0.218, 0.5571], ["In", 0.196, 0.401, 0.9046], ["Mg", 0.5864, 0.0795, 0.7715], ["In", 0.4096, 0.2253, 0.8479], ["O", 0.6665, 0.5706, 0.2496], ["In", 0.7331, 0.2111, 0.9064], ["O", 0.4505, 0.7227, 0.2293], ["O", 0.0238, 0.081, 0.9392], ["Mg", 0.4661, 0.4612, 0.982], ["O", 0.1356, 0.5521, 0.1449], ["O", 0.5107, 0.9515, 0.8386], ["N", 0.8425, 0.4983, 0.6877], ["N", 0.6417, 0.6402, 0.5317], ["Mg", 0.9176, 0.382, 0.7909], ["O", 0.077, 0.3127, 0.8127], ["In", 0.4414, 0.4387, 0.7034], ["O", 0.743, 0.6267, 0.0008], ["In", 0.6363, 0.8623, 0.7297], ["In", 0.095, 0.6023, 0.3031], ["N", 0.7311, 0.731, 0.7868], ["Mg", 0.5599, 0.2535, 0.5919], ["In", 0.583, 0.2318, 0.1081], ["O", 0.9199, 0.281, 0.6604], ["O", 0.1875, 0.1098, 0.6935], ["Mg", 0.5739, 0.446, 0.2059], ["O", 0.1928, 0.0631, 0.1337], ["N", 0.9163, 0.0365, 0.5824], ["O", 0.7686, 0.4066, 0.4147], ["O", 0.4657, 0.9985, 0.3558], ["N", 0.7433, 0.0798, 0.336], ["O", 0.5158, 0.7502, 0.9763], ["N", 0.1494, 0.2262, 0.506], ["O", 0.7824, 0.3744, 0.8787], ["O", 0.5262, 0.2032, 0.444], ["O", 0.6524, 0.3065, 0.2507], ["Mg", 0.614, 0.7202, 0.246], ["In", 0.3032, 0.208, 0.5924], ["N", 0.18, 0.3423, 0.0645], ["Mg", 0.7024, 0.4737, 0.9793], ["Mg", 0.2419, 0.8096, 0.5899], ["Mg", 0.9221, 0.8284, 0.1419], ["Mg", 0.6795, 0.2288, 0.3892], ["O", 0.9066, 0.6078, 0.3067], ["O", 0.5921, 0.3962, 0.0561], ["Mg", 0.2409, 0.965, 0.0115], ["Mg", 0.7772, 0.009, 0.4893], ["Mg", 0.6927, 0.4548, 0.7672], ["O", 0.4996, 0.4683, 0.352], ["O", 0.9646, 0.7047, 0.0355], ["O", 0.0726, 0.0578, 0.3653], ["O", 0.0806, 0.6726, 0.4531], ["Mg", 0.8057, 0.285, 0.1865], ["O", 0.3822, 0.9298, 0.0794], ["Mg", 0.2617, 0.4385, 0.1854], ["Mg", 0.1283, 0.1531, 0.8426], ["In", 0.868, 0.746, 0.8934], ["In", 0.4964, 0.0303, 0.0035], ["O", 0.2647, 0.541, 0.3401], ["N", 0.285, 0.1122, 0.9085], ["Mg", 0.4057, 0.5795, 0.273], ["N", 0.2356, 0.7971, 0.9623], ["In", 0.1172, 0.2514, 0.3375], ["O", 0.2793, 0.8883, 0.2978], ["In", 0.7955, 0.376, 0.576], ["In", 0.0224, 0.6048, 0.6025], ["Mg", 0.3226, 0.0324, 0.7549], ["In", 0.6712, 0.8075, 0.0301], ["N", 0.4325, 0.1513, 0.1346], ["N", 0.4461, 0.1398, 0.6747], ["O", 0.5022, 0.74, 0.7448], ["O", 0.5787, 0.5103, 0.8646], ["O", 0.119, 0.8988, 0.5291], ["In", 0.0308, 0.3813, 0.1436], ["N", 0.364, 0.3935, 0.8541], ["Mg", 0.8923, 0.4541, 0.3288], ["O", 0.5938, 0.8321, 0.3495], ["In", 0.9483, 0.8706, 0.6123], ["In", 0.8159, 0.6087, 0.1587], ["Mg", 0.6481, 0.5221, 0.406]]}, "structure_after_r2scan": {"lattice_angstrom": [[11.555, 0.32, -0.15], [0.32, 13.404, -0.043], [-0.15, -0.043, 11.61]], "sites_fractional": [["N", 0.7865, 0.1042, 0.7739], ["In", 0.3267, 0.0495, 0.271], ["Mg", 0.8418, 0.1652, 0.6239], ["O", 0.9102, 0.6853, 0.6722], ["O", 0.0613, 0.4158, 0.3042], ["In", 0.1381, 0.6521, 0.9997], ["In", 0.1554, 0.8341, 0.8192], ["In", 0.4559, 0.3373, 0.3748], ["N", 0.5693, 0.1637, 0.9264], ["O", 0.3847, 0.7845, 0.5045], ["Mg", 0.4055, 0.8338, 0.8819], ["In", 0.287, 0.2186, 0.0838], ["Mg", 0.8881, 0.7425, 0.3281], ["O", 0.3454, 0.5673, 0.6374], ["O", 0.9759, 0.9863, 0.2152], ["N", 0.767, 0.1818, 0.0938], ["N", 0.9815, 0.2164, 0.2453], ["Mg", 0.1869, 0.5948, 0.7091], ["Mg", 0.3323, 0.8115, 0.1107], ["N", 0.3902, 0.3614, 0.5511], ["In", 0.9092, 0.0008, 0.8561], ["N", 0.113, 0.4805, 0.605], ["O", 0.0378, 0.7822, 0.253], ["O", 0.3021, 0.9009, 0.7473], ["O", 0.1625, 0.735, 0.671], ["In", 0.7754, 0.0279, 0.1369], ["Mg", 0.5048, 0.0346, 0.5251], ["O", 0.4035, 0.4877, 0.1371], ["Mg", 0.7511, 0.6395, 0.6878], ["Mg", 0.0294, 0.1004, 0.1233], ["O", 0.843, 0.8295, 0.4603], ["O", 0.1444, 0.5506, 0.8612], ["O", 0.2938, 0.3186, 0.2908], ["In", 0.0853, 0.3279, 0.6257], ["Mg", 0.5983, 0.9588, 0.2852], ["N", 0.8389, 0.9284, 0.0016], ["Mg", 0.5935, 0.6568, 0.8974], ["N", 0.9857, 0.8772, 0.7606], ["O", 0.8486, 0.4046, 0.1646], ["In", 0.2616, 0.4772, 0.5007], ["In", 0.9149, 0.0957, 0.3463], ["O", 0.6086, 0.9617, 0.1169], ["Mg", 0.413, 0.8289, 0.349], ["In", 0.4653, 0.675, 0.6056], ["O", 0.7831, 0.7756, 0.1681], ["O", 0.6106, 0.3652, 0.692], ["N", 0.6389, 0.9376, 0.5827], ["In", 0.6621, 0.7972, 0.483], ["In", 0.1021, 0.0588, 0.5466], ["In", 0.1173, 0.91, 0.3194], ["O", 0.7123, 0.2347, 0.5276], ["In", 0.1935, 0.4048, 0.8976], ["Mg", 0.6113, 0.0658, 0.7829], ["In", 0.42, 0.2262, 0.8424], ["O", 0.6576, 0.5865, 0.2251], ["In", 0.7527, 0.2015, 0.9131], ["O", 0.4126, 0.7209, 0.2258], ["O", 0.05, 0.0726, 0.9518], ["Mg", 0.4636, 0.4558, 0.9791], ["O", 0.1458, 0.5642, 0.1401], ["O", 0.5554, 0.9442, 0.8614], ["N", 0.8208, 0.4927, 0.6968], ["N", 0.6375, 0.6524, 0.5456], ["Mg", 0.9152, 0.3767, 0.7865], ["O", 0.0762, 0.3107, 0.811], ["In", 0.4443, 0.443, 0.7121], ["O", 0.7337, 0.558, 0.9714], ["In", 0.617, 0.8475, 0.7285], ["In", 0.0938, 0.6258, 0.2961], ["N", 0.7209, 0.7456, 0.8287], ["Mg", 0.5619, 0.248, 0.604], ["In", 0.5811, 0.2287, 0.1088], ["O", 0.9121, 0.2948, 0.6413], ["O", 0.1683, 0.0914, 0.7056], ["Mg", 0.5697, 0.4597, 0.2006], ["O", 0.1967, 0.0955, 0.1437], ["N", 0.9235, 0.0638, 0.5205], ["O", 0.8024, 0.475, 0.4391], ["O", 0.4558, 0.9818, 0.3765], ["N", 0.7347, 0.0501, 0.3275], ["O", 0.5475, 0.7539, 0.021], ["N", 0.1574, 0.2208, 0.5171], ["O", 0.7956, 0.3519, 0.893], ["O", 0.4914, 0.1845, 0.4536], ["O", 0.628, 0.2978, 0.2816], ["Mg", 0.5818, 0.7237, 0.1903], ["In", 0.3316, 0.2111, 0.5633], ["N", 0.1762, 0.3481, 0.0644], ["Mg", 0.7496, 0.4233, 0.03], ["Mg", 0.2589, 0.8326, 0.5955], ["Mg", 0.9346, 0.8327, 0.1139], ["Mg", 0.6464, 0.1779, 0.3834], ["O", 0.9132, 0.6066, 0.2526], ["O", 0.5962, 0.3811, 0.0576], ["Mg", 0.2193, 0.0196, 0.9995], ["Mg", 0.792, 0.9708, 0.493], ["Mg", 0.6899, 0.4555, 0.8092], ["O", 0.5098, 0.4863, 0.3594], ["O", 0.9593, 0.7081, 0.0041], ["O", 0.1781, 0.0543, 0.379], ["O", 0.0043, 0.6618, 0.4539], ["Mg", 0.8022, 0.2753, 0.2225], ["O", 0.3594, 0.9315, 0.0109], ["Mg", 0.2458, 0.4461, 0.194], ["Mg", 0.1249, 0.1655, 0.8436], ["In", 0.8985, 0.76, 0.8408], ["In", 0.4808, 0.0405, 0.0121], ["O", 0.2554, 0.5526, 0.3482], ["N", 0.2936, 0.1351, 0.9129], ["Mg", 0.3952, 0.5862, 0.2679], ["N", 0.242, 0.7689, 0.9619], ["In", 0.1308, 0.2645, 0.347], ["O", 0.2802, 0.8943, 0.2464], ["In", 0.7614, 0.3816, 0.5766], ["In", 0.9457, 0.5517, 0.5733], ["Mg", 0.3202, 0.0437, 0.7598], ["In", 0.6811, 0.851, 0.9945], ["N", 0.4369, 0.1436, 0.1593], ["N", 0.4538, 0.1293, 0.6791], ["O", 0.4875, 0.7433, 0.7676], ["O", 0.539, 0.5256, 0.8435], ["O", 0.1205, 0.8892, 0.5046], ["In", 0.0179, 0.3498, 0.139], ["N", 0.3676, 0.3775, 0.8561], ["Mg", 0.9001, 0.4747, 0.3082], ["O", 0.5903, 0.8179, 0.3226], ["In", 0.9985, 0.7929, 0.58], ["In", 0.8104, 0.63, 0.1063], ["Mg", 0.6544, 0.5585, 0.3996]]}, "run_times": ["r²SCAN and HSE06 on the channel's crystal in our DFT code (4 atoms): 11 s on 16 vCPUs (Intel Xeon).", "melt, quench and vibrations of the glass with PET-MAD, 6 runs (129 atoms): 2,759 to 9,481 s each on 4 vCPUs (AMD EPYC).", "r²SCAN relaxation of the glass in our DFT code, with no result, 2 runs: 145 to 755 s each on 16 vCPUs (AMD EPYC).", "r²SCAN relaxation of the glass in our DFT code, 4 runs (129 atoms): 203 to 633 s each on 16 vCPUs (AMD EPYC, Intel Xeon).", "levels of the glass in our DFT code, once with HSE06 and twice with dielectric-dependent PBE0, 4 runs (129 atoms): 451 to 927 s each on 16 vCPUs (AMD EPYC, Intel Xeon).", "melt and quench of the insulator on the channel with PET-MAD, 10 runs (314 atoms): 1,053 to 3,065 s each on 16 vCPUs (AMD EPYC, Intel Xeon).", "r²SCAN relaxation of the stack in our DFT code, 10 runs (404 atoms): 424 to 1,128 s each on 16 vCPUs (AMD EPYC, Intel Xeon)."]}